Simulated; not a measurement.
{"material": "amorphous Al₅₄La₄₆ oxynitride with 5% N", "nominal_atomic_percent": {"Al": 21.92, "La": 18.67, "N": 2.97, "O": 56.44}, "how_its_cells_were_made": "The learned potential PET-MAD-S 1.6 cooled 6 melts of about 101 atoms (starting temperature 3400 to 4200 K) at 76 to 93 K/ps, with its pressure corrected to DFT's, to 45% of their starting temperature, and then to 300 K in a few ps. VASP, in r²SCAN+rVV10 without spin, then relaxed each glass's atoms and volume at 0 K. Springs kept the hot anions from pairing. So fast a quench leaves more disorder than a real glass has, and the composition may really crystallise or unmix.", "cell": "Number 1 of 6. One cell's values scatter about the glass's.", "atoms_in_the_cell": {"Al": 22, "La": 19, "N": 3, "O": 57}, "structure": {"method": "A learned potential's quench, last relaxed in r²SCAN+rVV10 by our DFT code.", "cubic_cell_side_angstrom": 11.366, "positions_angstrom": {"Al": [[3.13, 4.08, 4.85], [7.16, 0.43, 10.07], [2.12, 9.96, 8.09], [10.49, 6.11, 1.68], [0.19, 8.93, 1.62], [7.94, 0.67, 5.32], [1.75, 0.01, 1.59], [10.64, 5.16, 7.35], [9.14, 1.21, 8.01], [9.01, 5.5, 10.2], [10.78, 7.53, 4.35], [3.16, 4.49, 9.82], [11.17, 3.21, 2.54], [1.66, 1.41, 4.1], [6.99, 2.79, 3.15], [9.19, 4.92, 4.31], [10.48, 2.59, 5.65], [10.7, 8.35, 7.34], [4.64, 6.57, 0.31], [7.47, 10.16, 7.7], [4.9, 4.6, 7.35], [2.6, 9.14, 11.21]], "La": [[10.96, 10.71, 9.79], [6.52, 3.5, 10.02], [3.31, 3.42, 1.57], [0.27, 10.39, 4.92], [5.39, 9.48, 1.4], [3.42, 0.96, 10.36], [5.59, 5.67, 3.76], [7.44, 6.32, 7.14], [8.15, 8.92, 3.87], [0.55, 6.94, 10.1], [5.05, 8.32, 9.12], [5.12, 8.99, 5.62], [2.51, 7.26, 2.88], [8.37, 8.56, 10.84], [1.85, 2.5, 7.28], [9.24, 0.27, 1.8], [4.67, 0.88, 3.91], [2.43, 6.77, 6.68], [10.96, 2.99, 10.72]], "N": [[9.8, 6.35, 3.37], [4.45, 4.84, 11.13], [1.95, 9.52, 1.52]], "O": [[0.09, 6.73, 7.35], [4.78, 7.1, 2.02], [10.52, 2.1, 1.35], [6.54, 4.3, 7.84], [5.94, 7.74, 11.16], [4.03, 10.07, 10.79], [9.35, 5.27, 6.09], [4.78, 6.38, 7.64], [9.08, 1.71, 6.29], [0.5, 7.2, 1.38], [6.79, 8.55, 7.45], [2.03, 4.61, 6.08], [0.44, 1.46, 5.45], [0.62, 9.59, 7.23], [2.32, 0.31, 8.35], [4.7, 4.47, 5.61], [3.46, 9.05, 7.45], [0.62, 0.33, 2.93], [3.86, 7.34, 4.79], [8.63, 3.91, 10.76], [7.64, 1.75, 1.95], [10.49, 9.49, 0.39], [2.14, 3.17, 10.52], [3.88, 3.58, 8.41], [1.23, 0.44, 11.29], [9.01, 11.1, 4.27], [7.7, 1.62, 8.88], [9.11, 10.78, 7.89], [7.66, 9.31, 1.64], [3.03, 2.33, 5.0], [11.27, 4.57, 1.43], [10.23, 3.42, 4.09], [3.18, 4.98, 3.33], [10.64, 1.53, 8.88], [10.39, 5.15, 9.14], [1.1, 7.64, 4.73], [9.65, 6.51, 0.14], [10.69, 8.99, 3.19], [5.27, 3.14, 2.81], [7.64, 4.35, 3.71], [1.65, 9.19, 9.69], [6.78, 7.34, 4.91], [11.13, 3.53, 6.98], [3.17, 7.47, 11.18], [7.82, 6.49, 9.44], [9.93, 8.38, 5.73], [6.67, 10.27, 9.3], [8.61, 11.2, 10.88], [10.17, 8.42, 9.02], [5.74, 1.3, 10.68], [2.56, 11.22, 4.59], [2.11, 5.68, 9.08], [5.62, 10.05, 3.61], [6.91, 10.9, 6.2], [6.8, 1.72, 4.55], [1.43, 2.83, 3.03], [3.32, 0.92, 1.76]]}}, "density": {"method": "The volume that VASP's r²SCAN+rVV10 gave after the learned potential's quench.", "known_error": "It was 4% from the measured density (root mean square) in 45 oxide glasses and dense films.", "g_per_cm3": 4.74}, "thermal_conductivity": {"method": "Calculated by the harmonic theory of Allen and Feldman, in r²SCAN+rVV10 without spin, by our plane-wave PAW DFT code. That relaxed the cell's atoms again at its volume, to 0.003 eV/Å, and found its force constants by perturbation theory, at 500 eV and Γ. They were interpolated to 4×4×4 wavevectors, with the long-ranged forces of the Born charges. A mode's diffusivity sums its couplings to the others by the heat flux, and we gave that sum's delta function a Gaussian's standard deviation of 1.1 meV, which is four spacings of the lower half of the modes. The modes have Bose–Einstein statistics, and the structure is frozen at every temperature. Anharmonicity, the long free paths of sound waves, any electrons' heat and a film's interfaces are left out.", "known_error": "It usually reads low, and it failed its check on films. For about 55 bulk oxide glasses at room temperature, it gave a median 0.8 of the measured value, and 0.65 to 1.1 for eight in ten. About a quarter of those were measured as diffusivities, which we multiplied by our own heat capacities. For 19 oxide and nitride films the median was 0.8 too, but that range was 0.5 to 1.6, and it predicted the changes between one laboratory's films no better than assuming none. In–Zn and In–Ga–Zn oxides read 0.45 to 0.75, and no oxide of Hf or Zr could be checked. Other temperatures are nearly unchecked, and the cold values can be much lower still, as Si₃N₄'s was at 100 K.", "at_300_k_w_per_m_k": 0.729, "along_x_y_and_z_at_300_k_w_per_m_k": [0.636, 0.747, 0.803], "by_temperature_w_per_m_k": {"100 K": 0.356, "150 K": 0.499, "200 K": 0.602, "250 K": 0.676, "300 K": 0.729, "400 K": 0.795, "500 K": 0.833, "600 K": 0.856}}, "dielectric_response": {"method": "Perturbation theory in r²SCAN+rVV10 by our DFT code, on a shifted 2×2×2 mesh, with the ions' part from the harmonic modes at Γ. One soft mode can dominate that part in a cell.", "known_error": "These weren't themselves checked against measurements. In 356 oxide cells both constants were a median 2% above those of a method in VASP, whose static constant erred by about 25% against measured oxides. That one was 1.6 to 1.8 times too high for five of nine films with much La or Zr, and only 0.4 to 0.6 of the four highest measured constants, those of Nb₂O₅, SrTa₂O₆, LaLuO₃ and a bismuth borate.", "electronic_dielectric_constant": 3.53, "static_dielectric_constant": 16.9, "mean_born_charges_e": {"Al": 2.61, "La": 3.97, "N": -2.32, "O": -2.21}}, "run_times": ["r²SCAN+rVV10 relaxation, perturbation theory with a field and Allen–Feldman sums in our DFT code (101 atoms): 541 s on 16 vCPUs (AMD EPYC)."]}